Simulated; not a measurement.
{"formula": "Zr3Sn2Se8", "space_group": "C2/m", "property": "point defect", "of": {"defect": "Nb on Zr's site", "site": ["Zr", "4h", 0, 0.2623, 0.5]}, "method": {"name": "DD-RSH-CAM supercell at one k-point, with the atoms held where r²SCAN+rVV10 left them after a search in PBEsol, and corrected for its size", "program": "VASP 6.6.1, with our DFT code for the band gap and the permittivities, our DFT code for the step to the valence-band top, and pydefect 0.10.1 for the correction", "known_error": "Seventeen donors' levels were 0.19 eV from measured ones on average, but the six deeper than 0.1 eV were 0.4 off and the worst 1.7. Any check of this hybrid's levels against measurement, here or in the notes, used r²SCAN's step from the supercell's highest filled level to the valence-band top. None was repeated with the hybrid's own step, which is used here. That step is calculated in our DFT code, and is taken to be the same in VASP."}, "notes": ["Charges from +1 to −1 were calculated, in a supercell of 52 atoms whose images lie 10.2 Å apart. There, at one mean-value k-point, away from Γ, VASP relaxed 13 defect structures with PBEsol, and then, with r²SCAN+rVV10, the best at each charge that the defect held. A relaxation stops, often at its first step in the second functional, once it is predicted to gain under 4 meV more in the first or 8 meV in the second, and that gain is counted. One that runs out of steps may have up to 50 meV left. The size correction (after Kumagai and Oba) uses a static permittivity of 35 to 97 by axis. Of two sites it is on the one that is lowest at a charge of +1, by 0.13 eV in PBEsol. Its other charges were started only there, and on another site its levels may differ.", "Where Nb has a partly filled d or f shell, its levels are less sure, since its structures and spins come from semilocal functionals, and a hybrid too can misplace such a shell.", "Each charge's spin was chosen at a k-point that splits degenerate levels, and in PBEsol unless another came close there, so a higher one may be the true one. Only the nearest neighbours are listed, so longer bonds may be left out."], "caution": "The crystal's structure or ground state is in some doubt; see the notes after the results.", "values": {"host_band_gap_eV": 0.85, "stable_charges": [1, 0, -1], "transition_levels": [{"charges": "+1/0", "above_valence_band_eV": 0.42, "below_conduction_band_eV": 0.43}, {"charges": "0/-1", "above_valence_band_eV": 0.69, "below_conduction_band_eV": 0.16}]}, "structure": {"cell": {"a": 14.494, "b": 7.68, "c": 6.749, "beta": 107.25}, "sites": [["Zr", "2a", 0, 0, 0], ["Zr", "4h", 0, 0.2623, 0.5], ["Sn", "4i", 0.2513, 0, 0.8341], ["Se", "4i", 0.1093, 0, 0.3982], ["Se", "4i", 0.3835, 0, 0.5614], ["Se", "8j", 0.1119, 0.2426, 0.9013]], "relaxed_in": "r²SCAN+rVV10", "starting_structure": "a calculated one from the Alexandria database"}, "ground_state": {"method": "r²SCAN+rVV10", "program": "our DFT code", "energy_above_hull_meV_per_atom": 82, "magnetic_order": "none"}, "notes_on_the_results": {"notes": ["VASP then ran DD-RSH-CAM on three of the defect's structures and on the perfect cell, with the atoms held. Those are the states that were stable in r²SCAN or might become so, with any other spin that lay lowest in PBEsol but that neither of the two could hold, and the hybrid hasn't tested any other charge. The valence-band top is the perfect cell's highest level, moved by DD-RSH-CAM's own step from its k-point to the true top, and the gap of 0.9 eV is DD-RSH-CAM's by our DFT code. These values leave out spin–orbit coupling, which hardly changes the ground state's gap. The step from the perfect cell's highest filled level to the valence-band top is 0.51 eV, by two DD-RSH-CAM runs in our DFT code on r²SCAN+rVV10's structures: the perfect supercell at its one k-point, and the crystal's own cell on a k-mesh. Having only one k-point shifts that level, usually downwards through the exact exchange, and counting the step from it cancels that error. DD-RSH-CAM's share of exact exchange falls from 100% at short range to 8% at long range, which is the inverse of the crystal's electronic permittivity, and is half way between at 0.4 Å. Where a band edge is made of d levels whose shell isn't full, DD-RSH-CAM's gap can be far too wide: by 1 to 3 eV in the monoxides from MnO to NiO (Liu et al., 2020, J. Phys.: Condens. Matter 32, 015502). In our tests it is 0.7 eV too wide in TiO₂, whose shell is empty, and in LiCoO₂, whose cobalt has no moment, it is 6.5 eV where HSE06 gives 4.2.", "As the Fermi level rises through the gap, the defect's charge goes from +1 to 0, then −1. (+1/0) lies 0.42 eV above the valence-band top and 0.43 eV below the conduction-band bottom. (0/−1) lies 0.69 eV above the valence-band top and 0.16 eV below the conduction-band bottom.", "Counting from the valence-band top, the study from r²SCAN+rVV10's energies, in HSE06's gap of 0.9 eV, has (+1/0) at 0.47 eV; (0/−1) at 0.71 eV. That puts (+1/0) 0.42 eV and (0/−1) 0.18 eV below HSE06's conduction-band bottom.", "At a charge of +1, it has 6 Se at 2.44 to 2.80 Å, where Zr had 6 Se at 2.60 to 2.77 Å. At a charge of 0, with one unpaired electron and 72% of the atoms' spin on one Nb, it has 6 Se at 2.52 to 2.79 Å, where Zr had 6 Se at 2.60 to 2.77 Å. At a charge of −1, with two unpaired electrons and 77% of the atoms' spin on one Nb, it has 6 Se at 2.54 to 2.77 Å, where Zr had 6 Se at 2.60 to 2.77 Å.", "The remaining notes are on the crystal's structure and ground state.", "At its size, the gap in r²SCAN+rVV10 is typically 20 to 40% too narrow, by our tests, and can be under half the real one."]}, "run_times": {"this_property": ["Our DFT code, r²SCAN DFPT permittivity and Born charges with their ground state (13 atoms, 72 k-points, 252-point k-mesh for the density and further k-points of its own for the field's response): 6.1 min on 16 vCPUs (Intel Xeon).", "Our DFT code, RPA@r²SCAN dielectric matrix at one q-point with its ground state (13 atoms, 2 k-points, 1,496 empty bands, 150 eV screening cutoff): 63 s on 16 vCPUs (Intel Xeon).", "Our DFT code, DD-RSH-CAM single point (13 atoms, 48 k-points): 3.4 min on 16 vCPUs (AMD EPYC).", "Our DFT code, DD-RSH-CAM's screened stand-in single point with band energies (13 atoms, 48 k-points, bands at 3 k-points): 6.7 min on 16 vCPUs (Intel Xeon).", "Our DFT code, r²SCAN single point, 2 runs (13 atoms): 13 s (30 k-points) and 20 s (120 k-points) on 4 vCPUs (Intel Xeon).", "Our DFT code, r²SCAN single point with band energies, 2 runs (13 atoms, 72 k-points): 12 s (bands at 37 k-points) and 16 s (bands at 117 k-points) on 16 vCPUs (AMD EPYC).", "Our DFT code, r²SCAN single point with band energies, 2 runs (13 atoms): 17 s (60 k-points, bands at 4 k-points) and 19 s (72 k-points, bands at 17 k-points) on 4 vCPUs.", "Our DFT code, HSE06 single point with band energies (13 atoms, 48 k-points, bands at 3 k-points): 7.1 min on 16 vCPUs (Intel Xeon).", "Our DFT code, r²SCAN DFPT Γ-point phonons, permittivity and Born charges with their ground state (13 atoms, 72 k-points, 252-point k-mesh for the density and further k-points of its own for the field's response): 5.4 min on 16 vCPUs (Intel Xeon).", "pydefect, finite-size charge corrections, 15 runs: 2 to 3 s each on 4 vCPUs, summing to 31 s.", "Our DFT code, DD-RSH-CAM single point of the perfect supercell for the step to the valence-band top (52 atoms, 1 k-point): 24 s on 16 vCPUs (Intel Xeon).", "Our DFT code, DD-RSH-CAM single point with band edges for the step to the valence-band top (13 atoms, 64 k-points): 30 s on 16 vCPUs (Intel Xeon).", "Its runs, timed or not, include those on the perfect crystal, and the semilocal search for the defect's structures."]}}